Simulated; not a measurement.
{"formula": "GaSb", "space_group": "F-43m", "property": "the elastic constants, and the bulk, shear and Young's moduli, in HSE06", "method": {"name": "small strains in HSE06, starting from the crystal as relaxed in HSE06", "program": "dft", "run_in": "HSE06", "as_run": ["The DFT code strained the relaxed crystal in HSE06. Its stresses are corrected for a coarse k-mesh by runs of r²SCAN."], "in_general": "The crystal is relaxed in HSE06, with D3 dispersion if its ground state is in HSE06+D3 or has layers, chains or molecules, and strained slightly along each independent direction, in its magnetic order. Each cell's atoms are relaxed on a coarse k-mesh, and r²SCAN's change of stress on a fine one corrects for that, except in magnetic, correlated or nearly gapless insulators. The moduli are Hill's means at 0 K. The DFT code relaxes the crystal and each strained cell's atoms, and gives the stresses. Our own scripts combine them and fit the constants."}, "notes": ["The DFT code strained the relaxed crystal in HSE06. Its stresses are corrected for a coarse k-mesh by runs of r²SCAN."], "structure": {"cell": {"a": 6.14}, "sites": [["Ga", "4a", 0, 0, 0], ["Sb", "4c", 0.25, 0.25, 0.25]], "relaxed_in": "HSE06", "starting_structure": "a calculated one from the Materials Project"}, "values": {"bulk_modulus_in_HSE06_in_GPa": 53, "shear_modulus_in_HSE06_in_GPa": 36, "Young's_modulus_in_HSE06_in_GPa": 88}, "notes_on_the_results": {"notes": ["Elastic constants in GPa (atoms relaxed under strains of about 1%): C₁₁ = 87.0, C₁₂ = 36.7, C₄₄ = 45.7.", "A polycrystal, by Hill's mean: bulk modulus 53.4 GPa, shear modulus 35.9 GPa, Young's modulus 88.1 GPa, Poisson's ratio 0.23.", "Held at the hybrid's lattice and not its own, and with its atoms relaxed, r²SCAN gives a bulk modulus of 52.4 GPa and a shear modulus of 34.6 GPa."]}, "run_times": {"this_calculation": ["r²SCAN relaxation in a fixed cell for the elastic constants (2 atoms, 19×19×19 k-mesh, 1 step): 26 s on 4 vCPUs (Intel Xeon).", "r²SCAN relaxation in a fixed cell for the elastic constants, 2 runs (2 atoms, 19×19×19 k-mesh, 3 steps): 38 to 46 s each on 16 vCPUs (Intel Xeon).", "HSE06 relaxation in a fixed cell for the elastic constants, 2 runs (2 atoms, 5×5×5 k-mesh, 3 steps): 20 to 22 s each on 16 vCPUs (Intel Xeon).", "r²SCAN single point for the elastic constants, 4 runs (2 atoms): from 2 s (5×5×5 k-mesh) to 28 s (19×19×19 k-mesh) on 4 vCPUs (Intel Xeon), summing to 60 s.", "Together these used 39 vCPU-minutes."]}}